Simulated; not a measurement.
{"formula": "SrHf4S8", "space_group": "C2/m", "property": "plasma frequency and Fermi velocity", "method": {"name": "r²SCAN+rVV10", "program": "The DFT code and BoltzTraP2 26.3.1", "known_error": "In our tests on 28 metals, its plasma frequencies missed the measured ones by 13% in the median and were mostly too high, most of all in the magnets Fe and FeSn, at 1.7 and 2.6 times the measured."}, "notes": ["BoltzTraP2 interpolated the bands from 504 irreducible k-points. The sums over the Fermi surface are at 300 K, without spin–orbit coupling. The plasma frequency is Drude's, unscreened. All electrons are taken to have one mean free path λ, which isn't calculated. Correlations that make electrons heavier are left out."], "caution": "Some of these results are doubtful; see the notes after them.", "values": {"plasma_frequency_eV": 2.99, "rms_fermi_velocity_1e5_m_per_s": 4.97, "resistivity_times_mean_free_path_1e-16_ohm_m2": 28.4, "lowest_plasma_frequency_eV": 0.17, "highest_plasma_frequency_eV": 3.68, "resistivity_times_mean_free_path_along_best_axis_1e-16_ohm_m2": 18.9, "resistivity_times_mean_free_path_along_worst_axis_1e-16_ohm_m2": null}, "structure": {"cell": {"a": 12.45, "b": 7.191, "c": 9.471, "beta": 130.22}, "sites": [["Sr", "2a", 0, 0, 0], ["Hf", "4h", 0, 0.2557, 0.5], ["Hf", "4i", 0.258, 0, 0.5123], ["S", "4i", 0.0138, 0, 0.6992], ["S", "4i", 0.4783, 0, 0.2893], ["S", "8j", 0.2317, 0.2469, 0.2925]], "relaxed_in": "r²SCAN+rVV10", "starting_structure": "a calculated one from the Alexandria database"}, "ground_state": {"method": "r²SCAN+rVV10", "program": "dft", "energy_above_hull_meV_per_atom": 24, "magnetic_order": "none"}, "notes_on_the_results": {"notes": ["The plasma frequency is 3.68 eV along a, 3.64 along b and 0.17 normal to the ab plane, with a root mean square of 2.99. On their own k-mesh, these sums have 0.34 states per eV and atom at the Fermi level.", "The resistivity times λ is 18.9 × 10⁻¹⁶ Ω m² along a, 19.1 along b and 5700 normal to the ab plane, with a harmonic mean of 28.4. A product of over 999 isn't given as a value, since it is only rough, and the k-mesh's noise can make it far too low.", "A plasma frequency under 0.2 eV may be mostly the k-mesh's noise.", "The remaining notes are on the crystal's structure and ground state.", "Another structure of this formula, one built by analogy with a form of BaHf₄S₈, in space group R-3m, lies 15 meV per atom below the crystal."]}, "run_times": {"this_property": ["r²SCAN+rVV10 single point with band energies, 5 runs (13 atoms, 144 k-points): from 14 s (bands at 72 k-points) to 27 s (bands at 504 k-points) on 16 vCPUs, summing to 1.7 min.", "BoltzTraP2, band interpolation and Boltzmann transport, 3 runs (13 atoms, 4 bands): from 3 s (72 irreducible k-points) to 3 s (504 irreducible k-points) on 4 vCPUs (AMD EPYC), summing to 9 s.", "Together these used 28 vCPU-minutes."]}}